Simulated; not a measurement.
{"formula": "Y2Pd2In", "space_group": "Cmmm", "property": "Bader charges", "method": {"name": "r²SCAN, with Bader's analysis of the density", "program": "our DFT code", "known_error": "In our tests on over 100 crystals, our DFT code's and VASP's mean charges of an element differed by 0.01 e in the median, and by about 0.3 e at most, in perchlorates, where our DFT code's match a calculation with all the electrons."}, "notes": ["A Bader charge is not an oxidation state: in a salt it's usually smaller, and in an alloy it also counts how the atoms share the space.", "Our own script averages the atoms' charges, and gives any maximum of the density on a bond between two like atoms of a non-metal or metalloid to those atoms.", "Electrons between the atoms, as in an electride, count as an atom's unless the density has a maximum there."], "caution": "The crystal's structure or ground state is in some doubt; see the notes after the results.", "values": {"mean_charges_e": {"Y": 1.67, "Pd": -1.28, "In": -0.79}, "mean_basin_volumes_Å3": {"Y": 16.3, "Pd": 24.1, "In": 31.9}}, "structure": {"cell": {"a": 4.134, "b": 14.85, "c": 3.668}, "sites": [["Y", "4i", 0, 0.1341, 0], ["Pd", "4j", 0, 0.3112, 0.5], ["In", "2c", 0.5, 0, 0.5]], "relaxed_in": "r²SCAN", "starting_structure": "a calculated one from the Alexandria database"}, "ground_state": {"method": "r²SCAN", "program": "our DFT code", "energy_above_hull_meV_per_atom": 26, "magnetic_order": "none"}, "notes_on_the_results": {"notes": ["The remaining notes are on the crystal's structure and ground state.", "The crystal lies 26 meV per atom above another structure of this formula, one from the Materials Project in space group P4/mbm."]}, "run_times": {"this_property": ["Our DFT code, r²SCAN single point with Bader charges (5 atoms, 768 k-points): 21 s on 4 vCPUs (Intel Xeon)."]}}